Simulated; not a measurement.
{"material": "amorphous SiO₂/largely crystalline HfO₂ with an oxide layer of 75% Na and 25% Mo", "family": "dipole layers between amorphous silica and largely crystalline hafnia", "design": {"dopant": "Na", "codopant": "Mo", "share": 25}, "added_cations_1e14_per_cm2": {"Mo": 1.81, "Na": 5.44}, "method": "Learned potentials made this structure. NEP89 quenched the two films, and PET-MAD relaxed them, and then, with every mass set to 25 u, melted the middle of the stack at 5000 K, held it at 3200 K for 4.5 ps, cooled it to 1400 K in 9 ps and then to 100 K, and relaxed it. r²SCAN at 500 eV (PAW, Γ point, dipole correction) then relaxed it for up to 12 steps, towards 0.12 eV/Å. Atoms tagged 0 stayed where the potentials put them, and those tagged 2 moved as one body. The undoped stacks' and crystalline oxides' values were calculated beforehand in the DFT code, with the same PAW files. A threshold shift is the vacuum step of a blank, which is the same stack with a layer of HfO₂, less this stack's.", "check_against_measurements": "This method missed its check: for six elements, differences between mean shifts were 0.32 V off, where 0.25 was allowed and predicting no change gives 0.44. That supports a large change's direction, and not its size. The other quantities are unchecked. No measured shift was compared for Mo. No measured shift was compared for Na.", "limits": "There is no silicon channel, gate metal or fixed charge, and the layer was put at the interface by hand. The potentials have no explicit long-range electrostatics. PET-MAD's energies favour large dipoles more than r²SCAN's do, so it probably exaggerates differences between layers. The slab's free faces can set its gap. The melt's height is fixed by an assumed volume for each oxide, which the added thickness mostly repeats.", "note": "This is one small glass. Its step scatters from glass to glass by 0.6 to 1.2 V, depending on the layer, so only the mean of many is a prediction. A state's shares are as the DFT code divides it among the atoms, and another division would give other shares.", "zero_of_the_shifts": "The blank only adds HfO₂ to HfO₂, which should shift nothing, yet its vacuum step lies 0.26 ± 0.05 V from that of the stack with no layer, for an unknown cause. So the zero of these shifts is unsure by about that much, and those from the blank were mostly more negative than the measured ones.", "threshold_shift_of_all_cells_V": {"mean": -1.388, "standard_error": 0.07, "cells": 127, "mean_from_the_stack_with_no_layer": -1.122}, "r2SCAN": {"vacuum_step_hafnia_less_silica_eV": 1.425, "slab_gap_eV": 2.246, "highest_filled_state_shares": {"Si": 0.0, "O": 0.92, "Hf": 0.05, "Na": 0.03, "Mo": 0.0}, "lowest_empty_state_shares": {"Si": 0.0, "O": 0.38, "Hf": 0.03, "Na": 0.01, "Mo": 0.58}, "threshold_shift_V": -2.953, "largest_force_left_eV_per_angstrom": 0.359, "dopants": {"Mo": {"effective_coordination_number": 3.99, "oxygen_bond_angstrom": 1.779, "share_of_its_oxygens_on_Si": 0.12, "share_of_its_oxygens_on_Hf": 0.5}, "Na": {"effective_coordination_number": 4.06, "oxygen_bond_angstrom": 2.356, "share_of_its_oxygens_on_Si": 0.48, "share_of_its_oxygens_on_Hf": 0.48}}, "Si_O_Si_bridges": 46, "oxygens_on_one_Si": 4, "O_O_bonds": 0}, "structure_from_the_learned_potentials": {"cell_angstrom": [10.5, 10.5, 29.0], "elements": "Si O O O O O O O O O Si O Si O O Si Si Si O O O O Si O O O O O Si O O Si O O O Si Si O O O O O O O O Si O Si O O Si Si Si O Si Si Si Si O O Si O O Si O O O Si O O Si O O O Hf Hf Hf O O Hf Hf O O O O Hf O O O Hf O O Hf O O O Hf O O Hf Hf Hf O Hf O O O O Hf O Hf O O O Hf Hf O O O O Hf O Hf O Hf O O O O Hf O O O O O O O Hf O O O O Hf Hf O Na O Na O Na O O Na O Na Mo Na O O O Mo", "tags": "10111111100010110000100100100100111111000100100010111111100011001100011121121111111122221112121212122121122122222111212221212212122211211121122211111111111111111", "positions_angstrom": [[6.555, 4.486, 11.989], [1.604, 3.578, 8.743], [9.011, 1.582, 9.778], [0.479, 2.707, 10.922], [7.605, 5.657, 12.163], [8.067, 9.63, 9.844], [6.938, 0.402, 11.832], [5.546, 4.884, 10.723], [5.492, 9.201, 10.58], [5.848, 6.997, 9.106], [1.526, 3.075, 7.21], [8.261, 9.441, 5.479], [7.727, 1.696, 12.404], [1.726, 1.472, 7.145], [9.839, 6.929, 12.224], [0.625, 6.854, 13.236], [8.939, 3.014, 6.125], [4.393, 4.19, 7.152], [9.164, 0.213, 7.602], [5.529, 4.785, 6.094], [2.863, 9.405, 10.203], [5.599, 0.946, 6.308], [9.341, 0.075, 5.984], [10.178, 9.529, 16.142], [7.541, 5.536, 7.663], [2.897, 3.779, 6.546], [4.235, 0.988, 10.663], [0.413, 10.182, 5.722], [8.28, 0.438, 8.922], [1.92, 7.22, 12.327], [4.138, 5.215, 8.385], [7.196, 8.347, 6.111], [1.394, 5.217, 10.694], [7.557, 8.258, 11.94], [0.521, 7.943, 14.424], [10.204, 1.311, 10.866], [1.38, 9.297, 9.591], [9.241, 3.687, 13.771], [1.435, 9.415, 7.962], [3.192, 10.084, 6.074], [8.231, 4.339, 5.422], [9.326, 1.249, 12.293], [5.116, 2.912, 7.848], [6.744, 0.899, 8.637], [8.361, 6.756, 9.904], [7.1, 5.345, 6.104], [7.702, 2.66, 7.149], [7.386, 6.855, 8.607], [1.047, 7.73, 9.903], [7.171, 6.848, 5.423], [1.647, 3.659, 10.361], [4.778, 5.938, 9.694], [3.31, 1.686, 11.899], [7.243, 3.038, 11.549], [4.291, 10.051, 9.918], [8.391, 6.918, 11.539], [7.001, 9.487, 11.067], [1.708, 10.411, 6.706], [7.702, 8.119, 7.641], [9.097, 1.572, 5.333], [5.534, 2.708, 14.061], [5.811, 4.205, 13.399], [4.488, 10.1, 8.303], [6.295, 1.896, 7.446], [0.411, 10.429, 10.304], [1.347, 2.735, 14.382], [5.653, 8.899, 6.129], [4.717, 10.113, 6.694], [10.487, 3.394, 6.636], [3.017, 3.126, 11.065], [1.985, 6.722, 10.792], [3.564, 6.684, 10.409], [4.605, 6.065, 23.666], [8.832, 9.508, 19.631], [4.984, 6.055, 18.439], [6.044, 9.568, 22.14], [10.232, 2.596, 18.346], [8.989, 7.786, 17.662], [3.786, 1.035, 17.9], [7.646, 0.79, 19.497], [2.408, 7.808, 19.484], [3.719, 7.58, 17.876], [6.274, 2.572, 19.949], [6.286, 6.055, 20.024], [2.164, 6.067, 23.615], [0.794, 2.568, 22.134], [9.856, 9.567, 23.666], [4.929, 0.818, 21.848], [0.982, 7.832, 18.003], [5.028, 2.606, 18.304], [9.045, 4.342, 18.074], [10.178, 7.818, 21.852], [4.953, 9.552, 17.994], [4.93, 7.816, 21.853], [4.604, 9.605, 16.135], [10.18, 4.318, 21.85], [10.33, 9.716, 18.268], [2.164, 2.568, 23.608], [9.076, 0.878, 17.985], [8.71, 4.316, 23.243], [6.047, 2.567, 22.145], [7.679, 4.341, 19.558], [9.856, 6.067, 23.666], [7.6, 7.87, 19.521], [3.523, 9.555, 19.512], [4.93, 4.316, 21.852], [2.205, 0.815, 21.653], [8.784, 2.568, 19.807], [0.795, 6.068, 22.14], [2.164, 9.571, 23.613], [3.458, 4.315, 23.241], [7.415, 2.57, 23.622], [7.458, 4.313, 21.659], [3.607, 2.603, 19.811], [2.456, 4.312, 19.538], [10.297, 5.99, 18.322], [7.457, 0.823, 21.659], [3.859, 4.341, 17.972], [7.456, 7.817, 21.658], [4.605, 9.566, 23.664], [3.458, 0.816, 23.238], [1.047, 6.075, 19.98], [6.044, 6.066, 22.142], [6.313, 0.814, 17.957], [3.459, 7.816, 23.242], [7.414, 9.571, 23.613], [6.329, 9.578, 19.994], [2.208, 4.319, 21.654], [1.05, 9.6, 19.963], [8.709, 7.817, 23.242], [9.858, 2.566, 23.663], [10.178, 0.817, 21.848], [6.236, 7.778, 18.049], [1.054, 2.569, 19.981], [4.605, 2.565, 23.667], [3.576, 6.061, 19.882], [1.088, 0.876, 17.994], [2.475, 0.854, 19.492], [7.415, 6.068, 23.615], [8.2, 7.855, 14.884], [8.804, 6.179, 19.714], [2.207, 7.817, 21.658], [0.794, 9.567, 22.138], [8.71, 0.817, 23.243], [1.07, 4.336, 18.067], [0.536, 0.415, 13.927], [7.029, 1.903, 13.87], [2.815, 8.204, 15.884], [2.084, 0.87, 12.386], [7.661, 3.828, 16.166], [10.095, 6.006, 16.11], [4.429, 2.032, 13.069], [3.066, 1.676, 15.828], [5.251, 2.634, 15.613], [5.43, 2.686, 10.086], [0.116, 3.891, 14.775], [6.409, 0.336, 15.619], [0.904, 5.416, 13.906], [10.018, 3.034, 16.245], [6.355, 4.367, 17.997], [9.591, 7.808, 15.842]]}, "structure_after_r2SCAN": {"cell_angstrom": [10.5, 10.5, 29.0], "elements": "Si O O O O O O O O O Si O Si O O Si Si Si O O O O Si O O O O O Si O O Si O O O Si Si O O O O O O O O Si O Si O O Si Si Si O Si Si Si Si O O Si O O Si O O O Si O O Si O O O Hf Hf Hf O O Hf Hf O O O O Hf O O O Hf O O Hf O O O Hf O O Hf Hf Hf O Hf O O O O Hf O Hf O O O Hf Hf O O O O Hf O Hf O Hf O O O O Hf O O O O O O O Hf O O O O Hf Hf O Na O Na O Na O O Na O Na Mo Na O O O Mo", "tags": "10111111100010110000100100100100111111000100100010111111100011001100011121121111111122221112121212122121122122222111212221212212122211211121122211111111111111111", "positions_angstrom": [[6.626, 4.514, 11.913], [1.604, 3.578, 8.743], [9.046, 1.615, 9.697], [0.496, 2.668, 10.906], [7.717, 5.647, 12.064], [8.074, 9.672, 9.886], [6.911, 0.46, 11.866], [5.584, 4.901, 10.674], [5.486, 9.255, 10.57], [5.848, 6.997, 9.106], [1.526, 3.075, 7.21], [8.261, 9.441, 5.479], [7.735, 1.759, 12.434], [1.726, 1.472, 7.145], [9.827, 7.136, 12.119], [0.491, 7.129, 13.264], [8.939, 3.014, 6.125], [4.393, 4.19, 7.152], [9.164, 0.213, 7.602], [5.529, 4.785, 6.094], [2.868, 9.423, 10.196], [5.599, 0.946, 6.308], [9.341, 0.075, 5.984], [10.153, 10.317, 15.764], [7.541, 5.536, 7.663], [2.897, 3.779, 6.546], [4.232, 1.04, 10.62], [0.413, 10.182, 5.722], [8.28, 0.438, 8.922], [1.883, 7.183, 12.387], [4.138, 5.215, 8.385], [7.196, 8.347, 6.111], [1.345, 5.21, 10.705], [7.437, 8.224, 11.872], [0.4, 8.384, 14.23], [10.179, 1.303, 10.83], [1.385, 9.292, 9.6], [9.258, 3.516, 13.12], [1.435, 9.415, 7.962], [3.192, 10.084, 6.074], [8.231, 4.339, 5.422], [9.288, 1.171, 12.215], [5.116, 2.912, 7.848], [6.744, 0.899, 8.637], [8.408, 6.787, 9.843], [7.1, 5.345, 6.104], [7.702, 2.66, 7.149], [7.386, 6.855, 8.607], [1.068, 7.731, 9.924], [7.171, 6.848, 5.423], [1.629, 3.661, 10.362], [4.768, 5.949, 9.699], [3.365, 1.746, 11.888], [7.214, 3.033, 11.478], [4.286, 10.088, 9.92], [8.385, 6.98, 11.472], [6.977, 9.551, 11.104], [1.708, 10.411, 6.706], [7.702, 8.119, 7.641], [9.097, 1.572, 5.333], [5.541, 2.894, 14.035], [5.906, 4.356, 13.338], [4.488, 10.1, 8.303], [6.295, 1.896, 7.446], [0.421, 10.43, 10.292], [1.243, 2.78, 14.281], [5.653, 8.899, 6.129], [4.717, 10.113, 6.694], [10.487, 3.394, 6.636], [3.017, 3.165, 11.037], [1.958, 6.707, 10.849], [3.537, 6.652, 10.432], [4.126, 6.819, 23.287], [8.37, 10.29, 19.342], [4.502, 6.804, 18.09], [5.564, 10.322, 21.76], [9.778, 3.297, 18.03], [8.309, 9.094, 17.116], [3.339, 1.711, 17.525], [7.19, 1.545, 19.154], [1.888, 8.531, 19.111], [3.18, 8.303, 17.504], [5.824, 3.352, 19.518], [5.836, 6.799, 19.65], [1.684, 6.821, 23.236], [0.314, 3.322, 21.755], [9.376, 10.321, 23.287], [4.45, 1.572, 21.469], [0.35, 8.53, 17.672], [4.59, 3.32, 17.843], [8.602, 5.004, 17.678], [9.698, 8.572, 21.472], [4.487, 10.302, 17.684], [4.451, 8.57, 21.474], [4.31, 10.263, 15.771], [9.7, 5.072, 21.471], [9.867, 10.495, 17.939], [1.684, 3.322, 23.228], [8.596, 1.622, 17.598], [8.23, 5.07, 22.864], [5.567, 3.321, 21.765], [7.2, 5.089, 19.161], [9.376, 6.821, 23.287], [7.117, 8.669, 19.159], [3.029, 10.269, 19.166], [4.45, 5.07, 21.473], [1.726, 1.569, 21.273], [8.342, 3.311, 19.466], [0.315, 6.822, 21.761], [1.684, 10.325, 23.234], [2.978, 5.069, 22.861], [6.935, 3.324, 23.243], [6.978, 5.067, 21.28], [3.165, 3.332, 19.388], [2.018, 5.031, 19.165], [9.891, 6.633, 17.896], [6.978, 1.577, 21.28], [3.412, 5.089, 17.588], [6.977, 8.571, 21.279], [4.125, 10.32, 23.284], [2.978, 1.57, 22.859], [0.581, 6.772, 19.589], [5.564, 6.82, 21.763], [5.869, 1.483, 17.64], [2.979, 8.57, 22.862], [6.934, 10.325, 23.234], [5.828, 10.32, 19.614], [1.728, 5.073, 21.275], [0.578, 10.329, 19.592], [8.229, 8.571, 22.863], [9.378, 3.32, 23.284], [9.698, 1.571, 21.469], [5.743, 8.509, 17.687], [0.606, 3.336, 19.622], [4.125, 3.319, 23.287], [3.104, 6.806, 19.526], [0.617, 1.639, 17.684], [2.032, 1.596, 19.133], [6.935, 6.822, 23.236], [8.01, 9.093, 14.369], [8.321, 6.997, 19.118], [1.727, 8.571, 21.278], [0.315, 10.321, 21.759], [8.23, 1.571, 22.864], [0.634, 5.022, 17.657], [0.533, 0.403, 13.79], [6.997, 2.029, 13.875], [2.573, 8.848, 15.43], [2.195, 0.894, 12.433], [7.32, 5.021, 15.82], [9.34, 6.978, 15.868], [4.489, 2.203, 12.989], [3.107, 1.642, 15.273], [5.069, 3.081, 15.515], [5.433, 2.718, 10.093], [-0.065, 3.913, 14.319], [6.718, 0.444, 15.664], [0.5, 5.677, 14.0], [9.585, 3.626, 15.813], [5.908, 5.162, 17.591], [9.205, 8.769, 15.539]]}, "run_times": ["melt and quench of 2 cells with the learned potential PET-MAD, 64 runs (161 atoms): 1,928 to 7,036 s each on 4 vCPUs (AMD EPYC, Intel Xeon).", "r²SCAN relaxation, 127 runs (161 atoms): 103 to 718 s each on 16 vCPUs (AMD EPYC, Intel Xeon).", "HSE06 single point, 4 runs (161 atoms): 745 to 790 s each on 16 vCPUs (AMD EPYC, Intel Xeon)."]}